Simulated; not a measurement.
{"formula": "CaMn(SO4)2", "space_group": "P-3m1", "property": "Bader charges", "method": {"name": "r²SCAN+U (U = 1.7 eV on Mn), with Bader's analysis of the density", "program": "our DFT code", "known_error": "In our tests on over 100 crystals, our DFT code's and VASP's mean charges of an element differed by 0.01 e in the median, and by about 0.3 e at most, in perchlorates, where our DFT code's match a calculation with all the electrons."}, "notes": ["A Bader charge is not an oxidation state: in a salt it's usually smaller, and in an alloy it also counts how the atoms share the space.", "Our own script averages the atoms' charges, and gives any maximum of the density on a bond between two like atoms of a non-metal or metalloid to those atoms.", "The remaining notes are on the crystal's structure and ground state.", "In our tests on oxides of divalent Mn or Ni, the gap in r²SCAN with a U was mostly too narrow, by up to 1.8 eV.", "r²SCAN+U can choose the wrong magnetic order, or give one to a crystal that really has none."], "structure": {"cell": {"a": 5.148, "c": 6.804}, "sites": [["Ca", "1a", 0, 0, 0], ["Mn", "1b", 0, 0, 0.5], ["S", "2d", "1/3", "2/3", 0.2119], ["O", "2d", "1/3", "2/3", -0.0033], ["O", "6i", 0.1764, 0.8236, 0.2835]], "relaxed_in": "r²SCAN+U (U = 1.7 eV on Mn)", "starting_structure": "a calculated one from the Alexandria database"}, "values": {"mean_charges_e": {"Ca": 1.71, "Mn": 1.67, "S": 4.11, "O": -1.45}, "mean_basin_volumes_Å3": {"Ca": 12.3, "Mn": 10.4, "S": 3.3, "O": 15.3}}, "ground_state": {"method": "r²SCAN+U", "program": "our DFT code", "energy_above_hull_meV_per_atom": 51, "magnetic_order": "antiferromagnetic"}, "notes_on_the_results": {"notes": ["The basins leave out 3% of the cell, where the density is under 0.001 electrons per bohr³."]}, "run_times": {"this_property": ["Our DFT code, r²SCAN+U single point with Bader charges (24 atoms, 144 k-points, spin-polarised): 31 s on 16 vCPUs (AMD EPYC)."]}}